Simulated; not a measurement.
{"material": "amorphous Ga₀.₆Y₀.₄O₀.₉₁N₀.₃₉ on InGaAs₂", "family": "amorphous insulators on silicon, germanium and other cubic channels", "design": {"channel": "InGaAs2", "host": "Ga", "guest": "Y", "share": 0.4, "nitrogen": 0.3}, "what": "one cell of amorphous Ga₀.₆Y₀.₄O₀.₉₁N₀.₃₉", "formula": "Ga30Y20N20O45", "method": "Quenched from the melt with the learned potential PET-MAD, which also gave the vibrations, and relaxed with its cell in r²SCAN (our DFT code). The gap with vibrations is from one snapshot, so its difference from the gap at rest is noisy. A gap is at Γ. It passes over one filled level for every 20 anions, and up to as many empty ones that are spread over fewer than ten atoms. The optical permittivity is from r²SCAN in VASP.", "check_against_measurements": {"summary": "This method failed its check, against internal photoemission from one group on 12 channels and photoemission from seven groups on silicon. Between channels, a change in the insulator's conduction edge over the channel's valence edge was 0.68 eV off (root mean square), where 0.5 was allowed and predicting no change gives 0.70. A change of insulator was 0.69 eV off for electrons, against 0.64, and 0.87 for holes, against 0.92. Without silica, both were about twice as far off as predicting no change. Against internal photoemission, the conduction edges of insulators other than silica lay 0.5 eV too low on silicon, on average, and 0.5 eV too high on germanium. Barriers for holes were 0.7 eV too high on average, and Al₂O₃'s and HfO₂'s on silicon 0.9 to 2.3 eV too high. Nine of the alloy channels weren't compared, SiGe among them. The channel's gap, which the barrier for electrons subtracts, is unchecked, as are the density, the permittivity and the bonds.", "properties": {}}, "caveats": ["By our own rule, a cell is partly crystallised if its cations' strongest Bragg peak is over half a perfect crystal's. Glassy ones have 0.15 to 0.4 of it, and some lie between.", "The hybrid's gaps of these glasses can miss those of real films by about 2 eV either way. Silica's is 9.9 eV against a measured 8.9 (Afanas'ev and Stesmans, 2000)."], "quench_ps": 13.8, "partly_crystallised": false, "density_g_cm3": 5.192, "optical_permittivity_zz": 4.325, "gap_ev": {"r2scan": 2.498, "hse06": 3.349, "dielectric_dependent_pbe0": 3.922, "dielectric_dependent_pbe0_with_vibrations": 3.692}, "cations": {"Ga": {"anions_around": 4.033, "median_bond_angstrom": 1.904}, "Y": {"anions_around": 6.4, "median_bond_angstrom": 2.341}}, "largest_force_left_ev_angstrom": 0.04, "structure_from_learned_potential": {"lattice_angstrom": [[11.616, 0.0, 0.0], [0.0, 11.616, 0.0], [0.0, 0.0, 11.616]], "sites_fractional": [["Ga", 0.1516, 0.4884, 0.1032], ["O", 0.1515, 0.9762, 0.296], ["O", 0.9278, 0.707, 0.279], ["O", 0.5632, 0.3737, 0.2241], ["N", 0.7805, 0.539, 0.4468], ["O", 0.8967, 0.9688, 0.2079], ["Ga", 0.5599, 0.8453, 0.2633], ["Ga", 0.6826, 0.2585, 0.9386], ["N", 0.2865, 0.5015, 0.5265], ["Y", 0.8508, 0.8828, 0.3654], ["N", 0.2625, 0.4177, 0.2037], ["O", 0.3736, 0.0855, 0.7398], ["Y", 0.3405, 0.1762, 0.5551], ["Y", 0.6003, 0.5349, 0.3481], ["Y", 0.5142, 0.7373, 0.6603], ["O", 0.5285, 0.8813, 0.8295], ["O", 0.5479, 0.7022, 0.1949], ["Y", 0.0414, 0.0534, 0.1043], ["Y", 0.1201, 0.0953, 0.7178], ["O", 0.2673, 0.749, 0.1954], ["Ga", 0.3003, 0.45, 0.3656], ["Ga", 0.7251, 0.3496, 0.1869], ["N", 0.9213, 0.0636, 0.4337], ["O", 0.5558, 0.6118, 0.5205], ["Ga", 0.8574, 0.0917, 0.5826], ["Ga", 0.28, 0.6506, 0.454], ["O", 0.6683, 0.0996, 0.3385], ["N", 0.5034, 0.9134, 0.5688], ["O", 0.6469, 0.6623, 0.9336], ["N", 0.8332, 0.2597, 0.8689], ["O", 0.9915, 0.4253, 0.4943], ["N", 0.1002, 0.2041, 0.2784], ["Y", 0.9686, 0.8364, 0.6859], ["O", 0.8921, 0.7601, 0.8437], ["Ga", 0.4351, 0.2231, 0.8074], ["Ga", 0.7625, 0.6712, 0.8255], ["O", 0.417, 0.5655, 0.0595], ["N", 0.1706, 0.6081, 0.9918], ["O", 0.8131, 0.5226, 0.8712], ["Ga", 0.3161, 0.1568, 0.031], ["Ga", 0.8426, 0.3889, 0.4516], ["O", 0.7172, 0.8494, 0.0885], ["Y", 0.4395, 0.382, 0.0839], ["N", 0.936, 0.0445, 0.7098], ["N", 0.3355, 0.7448, 0.7406], ["N", 0.2469, 0.802, 0.4968], ["Ga", 0.6166, 0.3006, 0.5796], ["Ga", 0.6114, 0.9972, 0.4724], ["O", 0.3946, 0.5827, 0.3363], ["O", 0.6665, 0.873, 0.3733], ["Ga", 0.2104, 0.3377, 0.8499], ["Ga", 0.2011, 0.7553, 0.654], ["Ga", 0.3944, 0.6532, 0.1915], ["Y", 0.3277, 0.9069, 0.8323], ["O", 0.0801, 0.8508, 0.0927], ["Ga", 0.3745, 0.9019, 0.4736], ["N", 0.068, 0.6548, 0.6701], ["O", 0.48, 0.5579, 0.7528], ["Ga", 0.5728, 0.4314, 0.7855], ["Ga", 0.9874, 0.3116, 0.2336], ["Ga", 0.6981, 0.5228, 0.0007], ["O", 0.2574, 0.4763, 0.7776], ["Ga", 0.3787, 0.4666, 0.6554], ["O", 0.7857, 0.2443, 0.5307], ["O", 0.3368, 0.2939, 0.397], ["O", 0.5464, 0.1546, 0.5443], ["O", 0.9858, 0.423, 0.7614], ["N", 0.5983, 0.4017, 0.9435], ["O", 0.1667, 0.1039, 0.5322], ["N", 0.8364, 0.3083, 0.3037], ["N", 0.3764, 0.1863, 0.1765], ["O", 0.9532, 0.2333, 0.0985], ["N", 0.749, 0.5069, 0.1538], ["O", 0.582, 0.3671, 0.4408], ["O", 0.7248, 0.0017, 0.5887], ["Y", 0.3404, 0.6145, 0.8853], ["Ga", 0.8105, 0.1664, 0.3757], ["N", 0.4686, 0.3298, 0.6864], ["Y", 0.9672, 0.6204, 0.4627], ["Y", 0.5117, 0.2205, 0.3351], ["Y", 0.5543, 0.8084, 0.0113], ["O", 0.0627, 0.1593, 0.8946], ["O", 0.3816, 0.0601, 0.402], ["Y", 0.7352, 0.0326, 0.1241], ["Y", 0.1152, 0.7916, 0.2965], ["O", 0.0139, 0.4667, 0.1913], ["O", 0.1011, 0.3902, 0.9625], ["O", 0.9477, 0.8053, 0.5015], ["O", 0.5239, 0.9541, 0.147], ["O", 0.1477, 0.9041, 0.7362], ["O", 0.6899, 0.2204, 0.0947], ["O", 0.2451, 0.0208, 0.0323], ["O", 0.5817, 0.1641, 0.8515], ["Ga", 0.6959, 0.5603, 0.5828], ["Ga", 0.9783, 0.2855, 0.9534], ["O", 0.1943, 0.2736, 0.7013], ["N", 0.698, 0.4186, 0.6766], ["Y", 0.5755, 0.0232, 0.7143], ["N", 0.3406, 0.2763, 0.9291], ["Ga", 0.8954, 0.0962, 0.8561], ["O", 0.3467, 0.7945, 0.9828], ["Ga", 0.2477, 0.2589, 0.2535], ["Ga", 0.8316, 0.391, 0.7687], ["Y", 0.1157, 0.448, 0.6283], ["Ga", 0.8951, 0.579, 0.176], ["N", 0.8749, 0.0142, 0.987], ["O", 0.9281, 0.6394, 0.0358], ["O", 0.7112, 0.6906, 0.6804], ["O", 0.4171, 0.8471, 0.3291], ["Ga", 0.0833, 0.0899, 0.3958], ["Y", 0.8938, 0.8234, 0.0369], ["O", 0.1391, 0.6216, 0.3782], ["Y", 0.3378, 0.986, 0.2237], ["Ga", 0.1992, 0.7556, 0.0492], ["Y", 0.013, 0.5843, 0.8716]]}, "structure_after_r2scan": {"lattice_angstrom": [[11.537, 0.045, 0.04], [0.045, 11.733, -0.01], [0.04, -0.01, 11.506]], "sites_fractional": [["Ga", 0.1498, 0.4883, 0.1034], ["O", 0.1522, 0.9764, 0.2951], ["O", 0.9277, 0.7066, 0.2813], ["O", 0.5621, 0.3727, 0.223], ["N", 0.781, 0.5382, 0.4461], ["O", 0.895, 0.9667, 0.2077], ["Ga", 0.5591, 0.845, 0.261], ["Ga", 0.6837, 0.2587, 0.9391], ["N", 0.2894, 0.5021, 0.5265], ["Y", 0.8495, 0.8852, 0.3677], ["N", 0.2608, 0.4164, 0.2041], ["O", 0.3735, 0.0858, 0.742], ["Y", 0.3405, 0.1761, 0.5548], ["Y", 0.6009, 0.5323, 0.346], ["Y", 0.5153, 0.7384, 0.6589], ["O", 0.5285, 0.8821, 0.8301], ["O", 0.5459, 0.7038, 0.1918], ["Y", 0.0399, 0.0516, 0.1048], ["Y", 0.1229, 0.0939, 0.7193], ["O", 0.262, 0.7411, 0.1991], ["Ga", 0.2993, 0.45, 0.3653], ["Ga", 0.7257, 0.3489, 0.1865], ["N", 0.9219, 0.0647, 0.4324], ["O", 0.5552, 0.6129, 0.5192], ["Ga", 0.8584, 0.0918, 0.583], ["Ga", 0.2835, 0.6495, 0.4546], ["O", 0.6692, 0.1001, 0.3362], ["N", 0.5015, 0.9147, 0.5697], ["O", 0.6439, 0.661, 0.9332], ["N", 0.8352, 0.2612, 0.8679], ["O", 0.9931, 0.4255, 0.4918], ["N", 0.1004, 0.2033, 0.2781], ["Y", 0.9692, 0.8389, 0.6867], ["O", 0.8907, 0.7608, 0.8434], ["Ga", 0.4364, 0.2227, 0.8065], ["Ga", 0.7627, 0.6704, 0.8262], ["O", 0.4174, 0.5631, 0.059], ["N", 0.1697, 0.6079, 0.9928], ["O", 0.8126, 0.5228, 0.8721], ["Ga", 0.3151, 0.159, 0.0291], ["Ga", 0.843, 0.3894, 0.452], ["O", 0.7158, 0.8475, 0.0929], ["Y", 0.4385, 0.3812, 0.0831], ["N", 0.9377, 0.0436, 0.71], ["N", 0.3368, 0.7454, 0.7421], ["N", 0.248, 0.8006, 0.4957], ["Ga", 0.6169, 0.3005, 0.5805], ["Ga", 0.608, 0.9997, 0.4716], ["O", 0.3958, 0.5804, 0.3351], ["O", 0.6642, 0.8763, 0.3718], ["Ga", 0.2107, 0.3389, 0.8476], ["Ga", 0.2021, 0.7547, 0.6546], ["Ga", 0.3934, 0.6515, 0.1904], ["Y", 0.3271, 0.9076, 0.8356], ["O", 0.08, 0.8532, 0.0901], ["Ga", 0.3738, 0.9026, 0.4725], ["N", 0.0683, 0.6557, 0.6707], ["O", 0.4809, 0.5571, 0.7511], ["Ga", 0.5731, 0.4312, 0.7863], ["Ga", 0.9874, 0.311, 0.2341], ["Ga", 0.6957, 0.5229, 0.0019], ["O", 0.2584, 0.4761, 0.7776], ["Ga", 0.3809, 0.4654, 0.6546], ["O", 0.7861, 0.2434, 0.533], ["O", 0.3354, 0.294, 0.3978], ["O", 0.547, 0.1545, 0.544], ["O", 0.9864, 0.4265, 0.759], ["N", 0.5988, 0.401, 0.9446], ["O", 0.1689, 0.0998, 0.5325], ["N", 0.8353, 0.3082, 0.3048], ["N", 0.3775, 0.1868, 0.1751], ["O", 0.9529, 0.2325, 0.0991], ["N", 0.7468, 0.5062, 0.1561], ["O", 0.5828, 0.3664, 0.4406], ["O", 0.7261, 0.0008, 0.586], ["Y", 0.3409, 0.6149, 0.8847], ["Ga", 0.8101, 0.1676, 0.3762], ["N", 0.471, 0.3297, 0.6872], ["Y", 0.9656, 0.6216, 0.4641], ["Y", 0.5122, 0.2215, 0.3342], ["Y", 0.5536, 0.8077, 0.0108], ["O", 0.0636, 0.1586, 0.8956], ["O", 0.3851, 0.0608, 0.4009], ["Y", 0.7301, 0.031, 0.1263], ["Y", 0.1161, 0.7926, 0.3077], ["O", 0.0109, 0.4655, 0.1912], ["O", 0.1003, 0.3906, 0.9618], ["O", 0.9573, 0.8085, 0.4979], ["O", 0.5235, 0.9555, 0.1448], ["O", 0.1482, 0.904, 0.7385], ["O", 0.6909, 0.2192, 0.0955], ["O", 0.2475, 0.0232, 0.0291], ["O", 0.5841, 0.1639, 0.8507], ["Ga", 0.6947, 0.5596, 0.583], ["Ga", 0.9791, 0.285, 0.9539], ["O", 0.1947, 0.2735, 0.6984], ["N", 0.6988, 0.4194, 0.6759], ["Y", 0.5763, 0.0218, 0.7155], ["N", 0.3405, 0.2778, 0.9281], ["Ga", 0.8948, 0.0977, 0.8569], ["O", 0.3461, 0.7937, 0.986], ["Ga", 0.2479, 0.2593, 0.2536], ["Ga", 0.8323, 0.3922, 0.7685], ["Y", 0.1174, 0.4494, 0.6255], ["Ga", 0.8927, 0.5797, 0.1772], ["N", 0.8703, 0.0133, 0.9861], ["O", 0.9249, 0.6407, 0.0363], ["O", 0.7133, 0.6899, 0.6791], ["O", 0.414, 0.8491, 0.3257], ["Ga", 0.0839, 0.0897, 0.3954], ["Y", 0.8935, 0.8238, 0.0393], ["O", 0.1398, 0.6199, 0.3822], ["Y", 0.338, 0.9899, 0.2212], ["Ga", 0.1972, 0.7537, 0.052], ["Y", 0.0127, 0.5847, 0.8705]]}, "run_times": ["r²SCAN and HSE06 on the channel's crystal in our DFT code (8 atoms): 279 s on 16 vCPUs (AMD EPYC).", "melt, quench and vibrations of the glass with PET-MAD, 6 runs (115 atoms): 2,278 to 2,410 s each on 4 vCPUs (AMD EPYC).", "r²SCAN relaxation of the glass in our DFT code, 6 runs (115 atoms): 124 to 442 s each on 16 vCPUs (AMD EPYC, Intel Xeon).", "levels of the glass in our DFT code, once with HSE06 and twice with dielectric-dependent PBE0, 6 runs (115 atoms): 286 to 561 s each on 16 vCPUs (AMD EPYC, Intel Xeon).", "melt and quench of the insulator on the channel with PET-MAD, 10 runs (260 atoms): 672 to 1,534 s each on 16 vCPUs (AMD EPYC, Intel Xeon).", "r²SCAN relaxation of the stack in our DFT code, 10 runs (260 atoms): 292 to 2,366 s each on 16 vCPUs (AMD EPYC, Intel Xeon)."]}